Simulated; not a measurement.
{"formula": "La4Cd3Tl", "space_group": "R-3m", "property": "plasma frequency and Fermi velocity", "method": {"name": "r²SCAN", "program": "The DFT code and BoltzTraP2 26.3.1", "known_error": "In our tests on 28 metals, its plasma frequencies missed the measured ones by 13% in the median and were mostly too high, most of all in the magnets Fe and FeSn, at 1.7 and 2.6 times the measured."}, "notes": ["BoltzTraP2 interpolated the bands from 663 irreducible k-points. The sums over the Fermi surface are at 300 K, without spin–orbit coupling. The plasma frequency is Drude's, unscreened. All electrons are taken to have one mean free path λ, which isn't calculated. Correlations that make electrons heavier are left out.", "These are the figures of the magnetic order that is given, and can change much with that order."], "caution": "The crystal's structure or ground state is in some doubt; see the notes after the results.", "structure": {"cell": {"a": 5.578, "c": 27.349}, "sites": [["La", "6c", 0, 0, 0.1247], ["La", "6c", 0, 0, 0.3748], ["Cd", "3a", 0, 0, 0], ["Cd", "6c", 0, 0, 0.2518], ["Tl", "3b", 0, 0, 0.5]], "relaxed_in": "r²SCAN", "starting_structure": "a calculated one from the Alexandria database"}, "values": {"plasma_frequency_eV": 3.13, "rms_fermi_velocity_1e5_m_per_s": 3.45, "resistivity_times_mean_free_path_1e-16_ohm_m2": 20.5, "lowest_plasma_frequency_eV": 3.06, "highest_plasma_frequency_eV": 3.26, "resistivity_times_mean_free_path_along_best_axis_1e-16_ohm_m2": 18.7, "resistivity_times_mean_free_path_along_worst_axis_1e-16_ohm_m2": 21.5, "spin_polarisation_of_current_percent": -15}, "ground_state": {"method": "r²SCAN", "program": "dft", "energy_above_hull_meV_per_atom": 6, "magnetic_order": "ferromagnetic"}, "notes_on_the_results": {"notes": ["The plasma frequency is 3.06 eV in the ab plane and 3.26 along c, with a root mean square of 3.13.", "The resistivity times λ is 21.5 × 10⁻¹⁶ Ω m² in the ab plane and 18.7 along c, with a harmonic mean of 20.5.", "The mean plasma frequency is 2.04 eV for the majority spin and 2.37 eV for the minority spin, which add in squares. In these sums the two spins have 0.60 and 0.36 states per eV and atom, with root-mean-square velocities of 2.85 and 4.27 × 10⁵ m/s. With one relaxation time, the current's spin polarisation is 15%, in favour of the minority spin.", "The remaining notes are on the crystal's structure and ground state.", "DFT often gives a metal weak moments that the real one lacks, so this one's may not be real."]}, "run_times": {"this_property": ["r²SCAN single point with band energies, 7 runs (8 atoms, 392 k-points, spin-polarised): from 22 s (bands at 42 k-points) to 83 s (bands at 320 k-points) on 16 vCPUs (Intel Xeon), summing to 6.7 min.", "BoltzTraP2, band interpolation and Boltzmann transport, 4 runs (8 atoms): from 6 s (15 bands, 98 irreducible k-points) to 10 s (15 bands, 663 irreducible k-points) on 4 vCPUs (AMD EPYC), summing to 31 s.", "Together these used 1.8 vCPU-hours."]}}